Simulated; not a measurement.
{"formula": "BaZn2", "space_group": "C2/m", "property": "electric field gradients and quadrupole couplings", "method": {"name": "r²SCAN", "program": "dft", "known_error": "In our tests on 74 crystals, 83 quadrupole couplings of various elements lay typically 10% from the measured ones, and within 25% four times in five, though small ones can be far off."}, "notes": ["The gradients are for atoms at rest. Vzz is the tensor's principal value of largest size. A coupling is the size of eQVzz/h, for the isotope's tabulated quadrupole moment Q (Stone, IAEA, INDC(NDS)-0833, 2021). A site's number counts its element's sites in the structure's order."], "caution": "Some of these results are doubtful; see the notes after them.", "structure": {"cell": {"a": 12.304, "b": 4.489, "c": 7.689, "beta": 127.08}, "sites": [["Ba", "4i", 0.0599, 0, 0.3063], ["Zn", "4i", 0.2969, 0, 0.8887], ["Zn", "4i", 0.3104, 0, 0.2313]], "relaxed_in": "r²SCAN", "starting_structure": "a calculated one from the Alexandria database"}, "values": {"sites": {"Ba": {"Vzz_1e21_V_per_m2": -6.36, "asymmetry": 0.44, "isotope": "137Ba", "quadrupole_coupling_size_MHz": 36.3, "highest_NQR_line_MHz": 18.7}, "Zn1": {"Vzz_1e21_V_per_m2": 3.77, "asymmetry": 0.7, "Vzz_axis": "at 70° to its shortest bond (to Zn)", "isotope": "67Zn", "quadrupole_coupling_size_MHz": 11.1, "highest_NQR_line_MHz": 3.09}, "Zn2": {"Vzz_1e21_V_per_m2": -3.73, "asymmetry": 0.57, "Vzz_axis": "along b", "isotope": "67Zn", "quadrupole_coupling_size_MHz": 11.0, "highest_NQR_line_MHz": 3.12}}}, "ground_state": {"method": "r²SCAN", "program": "dft", "energy_above_hull_meV_per_atom": 13, "magnetic_order": "none"}, "notes_on_the_results": {"notes": ["At Ba, a coarser mesh of k-points may change the gradient by up to a quarter, or by 0.04 × 10²¹ V/m² where it is small."]}, "run_times": {"this_property": ["r²SCAN single point with electric field gradients, 2 runs (6 atoms): 24 s (1,120 k-points) and 43 s (2,376 k-points) on 16 vCPUs (Intel Xeon)."]}}